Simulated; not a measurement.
{"formula": "Mg2SiS4", "space_group": "Pnma", "property": "Seebeck coefficient against doping and temperature", "of": {"carriers": "electrons"}, "method": {"name": "Boltzmann equation at a constant relaxation time, on r²SCAN's bands with spin–orbit coupling", "program": "The DFT code and BoltzTraP2 26.3.1", "known_error": "In our only tests with gaps over 1 eV in r²SCAN, on three oxides and TiCoSb, whose gaps reach 2.2 eV, it fell short of all 14 measured coefficients, typically by a third. Our checks add no k-points between the lines that a note describes, so a value can occasionally be off by several times what they show, above all where many bands cross near an edge, as in a supercell."}, "notes": ["Each mass is that of one parabolic band with as many electrons and the same conductivity or Seebeck coefficient.", "The values without an axis are for grains of all orientations side by side.", "While one sign of carrier conducts, the coefficient depends on how the relaxation time changes with energy, and not on its length. The second set of values has scattering in proportion to the density of states, which in doped crystals missed measurements by more, nearly always falling short, and sometimes had the wrong sign.", "Doping only moves the Fermi level in the static crystal's bands, which is crude at 10²¹ per cm³. Phonon drag and polarons are left out, and whether the crystal can be so doped or so heated isn't calculated.", "The remaining notes are on the crystal's structure and ground state.", "The gap in r²SCAN is typically 20 to 30% too narrow, by our tests."], "values": {"net_doping_per_cm3": [1e+18, 1e+19, 1e+20, 1e+21], "seebeck_coefficient_microvolt_per_K": {"300 K": [-412, -221, -75, -37], "600 K": [-509, -313, -143, -68], "900 K": [-579, -383, -204, -93]}, "seebeck_coefficient_with_scattering_by_density_of_states_microvolt_per_K": {"300 K": [-367, -178, -47, 3], "600 K": [-452, -257, -82, 1], "900 K": [-502, -305, -118, -7]}, "seebeck_coefficient_by_axis_microvolt_per_K": {"a": {"300 K": [-412, -220, -75, -22], "600 K": [-506, -310, -136, -42], "900 K": [-566, -370, -187, -62]}, "b": {"300 K": [-412, -220, -74, -43], "600 K": [-509, -314, -145, -76], "900 K": [-584, -388, -210, -102]}, "c": {"300 K": [-415, -223, -77, -44], "600 K": [-516, -321, -154, -86], "900 K": [-600, -404, -229, -119]}}, "conductivity_over_relaxation_time_1e18_per_ohm_m_s": {"300 K": [0.059, 0.59, 5.6, 39], "600 K": [0.056, 0.56, 5.3, 37], "900 K": [0.052, 0.51, 4.9, 35]}, "conductivity_over_relaxation_time_by_axis_1e18_per_ohm_m_s": {"a": {"300 K": [0.073, 0.72, 6.8, 37], "600 K": [0.068, 0.68, 6.4, 34], "900 K": [0.061, 0.6, 5.6, 31]}, "b": {"300 K": [0.083, 0.83, 7.7, 58], "600 K": [0.079, 0.78, 7.4, 57], "900 K": [0.073, 0.73, 6.9, 54]}, "c": {"300 K": [0.022, 0.22, 2.2, 22], "600 K": [0.022, 0.22, 2.1, 21], "900 K": [0.021, 0.21, 2.1, 20]}}, "fermi_level_above_the_conduction_band_bottom_eV": {"300 K": [-0.06, 0.01, 0.14, 0.43], "600 K": [-0.17, -0.05, 0.12, 0.41], "900 K": [-0.32, -0.14, 0.07, 0.39]}, "conductivity_mass_in_electron_masses": {"300 K": [0.47, 0.48, 0.5, 0.72], "600 K": [0.5, 0.5, 0.53, 0.76], "900 K": [0.55, 0.55, 0.58, 0.81]}, "seebeck_mass_in_electron_masses": {"300 K": [0.53, 0.53, 0.56, 1.2], "600 K": [0.56, 0.57, 0.61, 1.2], "900 K": [0.65, 0.65, 0.71, 1.1]}, "highest_power_factor_over_relaxation_time_1e10_W_per_m_K2_s": {"300 K": 5.7, "600 K": 17, "900 K": 31}, "doping_at_that_power_factor_per_cm3": {"300 K": 7e+20, "600 K": 8e+20, "900 K": 8e+20}, "seebeck_coefficient_at_that_power_factor_microvolt_per_K": {"300 K": -43, "600 K": -76, "900 K": -105}, "with_a_coefficient_of_at_least_100_microvolt_per_K": {"highest_power_factor_over_relaxation_time_1e10_W_per_m_K2_s": {"300 K": 3.5, "600 K": 13}, "doping_at_that_power_factor_per_cm3": {"300 K": 3e+19, "600 K": 3e+20}, "seebeck_coefficient_at_that_power_factor_microvolt_per_K": {"300 K": -132, "600 K": -100}}, "gap_of_these_bands_eV": 3.46}, "structure": {"cell": {"a": 12.722, "b": 7.434, "c": 5.926}, "sites": [["Mg", "4a", 0, 0, 0], ["Mg", "4c", 0.2312, 0.25, 0.4927], ["Si", "4c", 0.4105, 0.25, 0.9059], ["S", "4c", 0.065, 0.25, 0.739], ["S", "4c", 0.4078, 0.25, 0.2611], ["S", "8d", 0.1661, 0.5242, 0.2533]], "relaxed_in": "r²SCAN", "starting_structure": "a calculated one from the Materials Project"}, "ground_state": {"method": "r²SCAN", "program": "dft", "energy_above_hull_meV_per_atom": 0, "magnetic_order": "none"}, "notes_on_the_results": {"notes": ["The bands have a gap of 3.46 eV, against a gap of 3.46 eV without spin–orbit coupling.", "The sums count the calculated bands' states within 1.2 eV of the band edges, with BoltzTraP2's limit on the Fermi function's argument (fd._FD_XMAX) set to 60. For the second set, our script finds the mean squared velocity at each energy in bins of 0.005 meV, on up to eight randomly shifted k-meshes.", "BoltzTraP2 interpolated the bands from 231 k-points that symmetry leaves distinct, and misses further points near the edges by about 2 meV. The crystal's lattice planes lie up to 12.7 Å apart, so each k-point near a band edge was put on a line of 12 across the zone, at right angles to those planes. As a check, the sums were repeated with lines of half as many, and with a Fourier series that is smoother from one line to the next, each time with other random shifts. That changes the given tables of Seebeck coefficients and conductivities by 5% or less, with a coefficient's size taken as at least 86 μV/K and at most 500.", "The highest power factor is sought among the dopings of 10¹⁷ to 10²¹ per cm³ that give the coefficient the carriers' own sign, and leave the Fermi level within 0.5 eV of the gap. At 300 and 600 K its coefficient is under 100 μV/K in size, so the carriers' own conduction of heat would leave a poor thermoelectric."]}, "run_times": {"this_property": ["r²SCAN+SOC single point with band energies, 3 runs (28 atoms, 16 k-points): from 34 s (bands at 24 k-points) to 64 s (bands at 66 k-points) on 16 vCPUs (AMD EPYC), summing to 2.2 min.", "r²SCAN+SOC single point with band energies (28 atoms, 16 k-points, bands at 143 k-points): 4.1 min on 16 vCPUs (Intel Xeon).", "BoltzTraP2, band interpolation and Boltzmann transport, 3 runs (28 atoms, 24 bands): from 17 s (231 irreducible k-points) to 23 s (168 irreducible k-points) on 4 vCPUs (Intel Xeon), summing to 57 s.", "Together these used 1.7 vCPU-hours."]}}